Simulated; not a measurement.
{"series": "surface segregation, as the dopant changes (its sublattice: anion sites; crystal: GaN; face: (0001)-2×2 with metal adatoms; cover: none)", "what_changes": "the dopant", "about": "These values are gathered from the members' own records, and the series may have further members that aren't given here. A pair of members is compared in the methods that have both. The methods disagree on it if two put it in opposite orders, each by more than any stated margin, and it's otherwise too close to tell if one is within that margin. Signs are counted likewise. A percentage is null where the mean size is within the margin. Agreement between methods doesn't show that they're right.", "quantities": [{"quantity": "the segregation energy from a deep layer to the lowest site in the outermost layer of the atoms that it replaces, with any cover left in place, in eV", "methods_and_checks": ["Plane-wave PAW DFT on slabs in the DFT code, with no zero-point terms. The structures were relaxed with r²SCAN+rVV10, and any other method is a single point on those. This sort of step missed our check against measurements. Against 6 measured segregation enthalpies on Si(001) and Ge(001), r²SCAN+rVV10 was off by 0.29 eV on average (53% of their mean size), and too low in 4. On the same structures the error was 0.30 eV (53%) in HSE06-D3(BJ), 0.26 eV (47%) in rev-vdW-DF2, 0.28 eV (51%) in RPBE. Of 9 differences over 0.3 eV between those cases, r²SCAN+rVV10 had the right sign in 8, and was off by 0.39 eV (72%) on average. The references are all one laboratory's, from growth that may not have reached equilibrium, and no compound was checked. RPBE has no dispersion term, so can put a state that dispersion binds, as it does a large adsorbed molecule, far too high. The methods' agreement is therefore also counted without it. "], "members": [{"member": "As", "r²SCAN+rVV10": -1.76, "HSE06-D3(BJ)": -1.7, "rev-vdW-DF2": -1.66, "RPBE": -1.65}, {"member": "C", "note": "Its own record lists a doubt. Its deep reference's carrier lies at the surface, so the value depends on that depth.", "r²SCAN+rVV10": -0.62, "HSE06-D3(BJ)": -0.6, "rev-vdW-DF2": -0.63, "RPBE": -0.64}, {"member": "O", "note": "Its own record lists a doubt.", "r²SCAN+rVV10": -1.53, "HSE06-D3(BJ)": -1.75, "rev-vdW-DF2": -1.25, "RPBE": -1.29}, {"member": "P", "r²SCAN+rVV10": -1.31, "HSE06-D3(BJ)": -1.27, "rev-vdW-DF2": -1.19, "RPBE": -1.15}, {"member": "S", "note": "Its own record lists a doubt.", "r²SCAN+rVV10": -1.67, "HSE06-D3(BJ)": -1.79, "rev-vdW-DF2": -1.31, "RPBE": -1.23}, {"member": "Sb", "note": "Its own record lists a doubt. The program warned of one of its states in HSE06-D3(BJ), rev-vdW-DF2 and RPBE.", "r²SCAN+rVV10": -3.44, "HSE06-D3(BJ)": -3.04, "rev-vdW-DF2": -3.36, "RPBE": -3.55}], "agreement": {"margin": 0.03, "all methods but RPBE": {"on_each_member's_sign": {"agree": 6, "disagree": 0}, "on_each_pair's_order": {"agree": 13, "disagree": 2}}, "all methods": {"on_each_member's_sign": {"agree": 6, "disagree": 0}, "on_each_pair's_order": {"agree": 12, "disagree": 3}}, "HSE06-D3(BJ) against r²SCAN+rVV10": {"on_each_member's_sign": {"agree": 6, "disagree": 0}, "on_each_pair's_order": {"agree": 13, "disagree": 2}, "mean_difference": 0.03, "mean_absolute_difference_as_percent_of_the_mean_size": 8.3, "mean_absolute_difference_in_changes_between_members_as_percent_of_their_mean_size": 23.5}, "rev-vdW-DF2 against r²SCAN+rVV10": {"on_each_member's_sign": {"agree": 6, "disagree": 0}, "on_each_pair's_order": {"agree": 15, "disagree": 0}, "mean_difference": 0.155, "mean_absolute_difference_as_percent_of_the_mean_size": 9.2, "mean_absolute_difference_in_changes_between_members_as_percent_of_their_mean_size": 15.8}, "RPBE against r²SCAN+rVV10": {"on_each_member's_sign": {"agree": 6, "disagree": 0}, "on_each_pair's_order": {"agree": 14, "disagree": 1}, "mean_difference": 0.137, "mean_absolute_difference_as_percent_of_the_mean_size": 10.5, "mean_absolute_difference_in_changes_between_members_as_percent_of_their_mean_size": 23.0}}}, {"quantity": "the segregation energy from a deep layer to the lowest site in the second outermost layer of the atoms that it replaces, with any cover left in place, in eV", "methods_and_checks": ["Plane-wave PAW DFT on slabs in the DFT code, with no zero-point terms. The structures were relaxed with r²SCAN+rVV10, and any other method is a single point on those. This sort of step missed our check against measurements. Against 6 measured segregation enthalpies on Si(001) and Ge(001), r²SCAN+rVV10 was off by 0.29 eV on average (53% of their mean size), and too low in 4. On the same structures the error was 0.30 eV (53%) in HSE06-D3(BJ), 0.26 eV (47%) in rev-vdW-DF2, 0.28 eV (51%) in RPBE. Of 9 differences over 0.3 eV between those cases, r²SCAN+rVV10 had the right sign in 8, and was off by 0.39 eV (72%) on average. The references are all one laboratory's, from growth that may not have reached equilibrium, and no compound was checked. RPBE has no dispersion term, so can put a state that dispersion binds, as it does a large adsorbed molecule, far too high. The methods' agreement is therefore also counted without it. "], "members": [{"member": "As", "r²SCAN+rVV10": -0.54, "HSE06-D3(BJ)": -0.56, "rev-vdW-DF2": -0.5, "RPBE": -0.51}, {"member": "C", "note": "Its own record lists a doubt. Its deep reference's carrier lies at the surface, so the value depends on that depth.", "r²SCAN+rVV10": -0.31, "HSE06-D3(BJ)": -0.32, "rev-vdW-DF2": -0.29, "RPBE": -0.29}, {"member": "O", "note": "Its own record lists a doubt.", "r²SCAN+rVV10": -0.26, "HSE06-D3(BJ)": -0.31, "rev-vdW-DF2": -0.23, "RPBE": -0.21}, {"member": "P", "r²SCAN+rVV10": -0.44, "HSE06-D3(BJ)": -0.45, "rev-vdW-DF2": -0.41, "RPBE": -0.42}, {"member": "S", "note": "Its own record lists a doubt.", "r²SCAN+rVV10": -0.45, "HSE06-D3(BJ)": -0.49, "rev-vdW-DF2": -0.41, "RPBE": -0.39}, {"member": "Sb", "note": "Its own record lists a doubt.", "r²SCAN+rVV10": -0.83, "HSE06-D3(BJ)": -0.84, "rev-vdW-DF2": -0.78, "RPBE": -0.8}], "agreement": {"margin": 0.03, "all methods but RPBE": {"on_each_member's_sign": {"agree": 6, "disagree": 0}, "on_each_pair's_order": {"agree": 13, "disagree": 0, "too_close_to_tell": 2}}, "all methods": {"on_each_member's_sign": {"agree": 6, "disagree": 0}, "on_each_pair's_order": {"agree": 13, "disagree": 0, "too_close_to_tell": 2}}, "HSE06-D3(BJ) against r²SCAN+rVV10": {"on_each_member's_sign": {"agree": 6, "disagree": 0}, "on_each_pair's_order": {"agree": 13, "disagree": 0, "too_close_to_tell": 2}, "mean_difference": -0.0233, "mean_absolute_difference_as_percent_of_the_mean_size": 4.9, "mean_absolute_difference_in_changes_between_members_as_percent_of_their_mean_size": 8.5}, "rev-vdW-DF2 against r²SCAN+rVV10": {"on_each_member's_sign": {"agree": 6, "disagree": 0}, "on_each_pair's_order": {"agree": 14, "disagree": 0, "too_close_to_tell": 1}, "mean_difference": 0.035, "mean_absolute_difference_as_percent_of_the_mean_size": 7.4, "mean_absolute_difference_in_changes_between_members_as_percent_of_their_mean_size": 5.4}, "RPBE against r²SCAN+rVV10": {"on_each_member's_sign": {"agree": 6, "disagree": 0}, "on_each_pair's_order": {"agree": 14, "disagree": 0, "too_close_to_tell": 1}, "mean_difference": 0.035, "mean_absolute_difference_as_percent_of_the_mean_size": 7.4, "mean_absolute_difference_in_changes_between_members_as_percent_of_their_mean_size": 8.2}}}]}